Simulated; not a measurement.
{"formula": "CsTlPbS2", "space_group": "C2/m", "property": "electric field gradients and quadrupole couplings", "method": {"name": "r²SCAN+rVV10", "program": "dft", "known_error": "In our tests on 74 crystals, 83 quadrupole couplings of various elements lay typically 10% from the measured ones, and within 25% four times in five, though small ones can be far off."}, "notes": ["The gradients are for atoms at rest. Vzz is the tensor's principal value of largest size. A coupling is the size of eQVzz/h, for the isotope's tabulated quadrupole moment Q (Stone, IAEA, INDC(NDS)-0833, 2021). A site's number counts its element's sites in the structure's order.", "Spin–orbit coupling is left out, which can move the gradients at and beside Tl and Pb. In our tests it moved some heavy elements' by next to nothing, and Bi's in Bi₂Se₃ by over half.", "We haven't compared a gradient at Tl and Pb with measurement, so the known error doesn't cover it.", "The remaining notes are on the crystal's structure and ground state.", "Without spin–orbit coupling, the gap in r²SCAN+rVV10 of a compound of Pb, Bi or Po can be far wider than the real one, as it is in PbTe and Bi₂Te₃.", "With spin–orbit coupling a gap in r²SCAN+rVV10 is usually too narrow, so it needn't be nearer the real one than the gap without."], "caution": "Some of these results are doubtful; see the notes after them.", "values": {"sites": {"Cs": {"Vzz_1e21_V_per_m2": -7.56, "asymmetry": 0.35, "isotope": "133Cs", "quadrupole_coupling_size_MHz": 0.627, "highest_NQR_line_MHz": 0.133}, "Tl": {"Vzz_1e21_V_per_m2": -37.5, "asymmetry": 0.17}, "Pb": {"Vzz_1e21_V_per_m2": -25.5, "asymmetry": 0.33}, "S1": {"Vzz_1e21_V_per_m2": -3.03, "asymmetry": 0.85, "Vzz_axis": "at 83° to its shortest bond (to Tl)", "isotope": "33S", "quadrupole_coupling_size_MHz": 5.08, "highest_NQR_line_MHz": 2.83}, "S2": {"Vzz_1e21_V_per_m2": -5.0, "asymmetry": 0.94, "Vzz_axis": "along b", "isotope": "33S", "quadrupole_coupling_size_MHz": 8.39, "highest_NQR_line_MHz": 4.77}}}, "structure": {"cell": {"a": 17.081, "b": 5.138, "c": 9.149, "beta": 122.24}, "sites": [["Cs", "4i", 0.1276, 0, 0.4598], ["Tl", "4i", 0.2422, 0, 0.1817], ["Pb", "4i", 0.445, 0, 0.1353], ["S", "4i", 0.1235, 0, 0.8357], ["S", "4i", 0.3674, 0, 0.7983]], "relaxed_in": "r²SCAN+rVV10", "starting_structure": "a calculated one from the Alexandria database"}, "ground_state": {"method": "r²SCAN+rVV10", "program": "dft", "energy_above_hull_meV_per_atom": 65, "magnetic_order": "none"}, "notes_on_the_results": {"notes": ["By Löwdin's projections, S1's p orbital along the axis of Vzz holds 1.62 electrons, and the two across it 1.52 each on average; S2's p orbital along the axis of Vzz holds 1.65 electrons, and the two across it 1.50 each on average. These counts move charge from anions to cations, so they compare only between sites with like neighbours, and to about 0.03 electron. In our tests an imbalance of under 0.2 electron followed the gradient poorly.", "Where the asymmetry is near 1, Vzz's sign and axis say little."]}, "run_times": {"this_property": ["r²SCAN+rVV10 single point with electric field gradients (10 atoms, 135 k-points): 10 s on 16 vCPUs (Intel Xeon).", "r²SCAN+rVV10 single point (10 atoms, 135 k-points): 9 s on 16 vCPUs (Intel Xeon).", "Together these used 5.1 vCPU-minutes."]}}